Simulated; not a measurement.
{"formula": "Li3Sm3ZrSe8", "space_group": "R-3m", "property": "effective masses", "method": {"name": "r²SCAN+rVV10 without spin–orbit coupling or phonons, as the bare bands' conductivity masses, averaged over each edge's carriers at 300 K", "program": "Our DFT code and BoltzTraP2 26.3.1", "known_error": "We have no test with 4f electrons in the core, and in our tests against HSE06 with spin–orbit coupling, r²SCAN's mean masses were 8% off for the electrons of 12 semiconductors and 13% off for the holes of nine, which were mostly too light."}, "notes": ["A carrier's mass is the harmonic mean over directions.", "The distance to the next band is the least at one k-point, among the states within 0.1 eV of the edge.", "Real 4f levels, which are left out, can lie within the gap, and then take the place of a band edge.", "The remaining notes are on the crystal's structure and ground state.", "Sm is calculated as trivalent, with its 4f electrons held in the core, so their moment and levels are left out. Its PAW file is pslibrary's, regenerated with an added f projector that was set by agreement with VASP.", "Sm's empty 4f level may really lie below the conduction band, and narrow the gap.", "The gap in r²SCAN+rVV10 is typically 20 to 30% too narrow, by our tests."], "values": {"electron_mass_mₑ": 0.57, "electron_masses_by_direction_mₑ": {"in the ab plane": 0.45, "along c": 1.2}, "electron_density_of_states_mass_mₑ": 0.57, "effective_density_of_conduction_states_at_300_K_per_cm3": 1.1e+19, "conduction_bottom_at": "Γ", "distance_to_the_next_conduction_band_eV": 0.12, "hole_mass_mₑ": 0.78, "hole_masses_by_direction_mₑ": {"in the ab plane": 2.1, "along c": 0.35}, "hole_density_of_states_mass_mₑ": 2.0, "effective_density_of_valence_states_at_300_K_per_cm3": 7.3e+19, "valence_top_at": "Γ", "distance_to_the_next_valence_band_eV": 0.08}, "structure": {"cell": {"a": 8.158, "c": 19.246}, "sites": [["Li", "9d", 0.5, 0, 0.5], ["Sm", "9e", 0.5, 0, 0], ["Zr", "3a", 0, 0, 0], ["Se", "6c", 0, 0, 0.2467], ["Se", "18h", 0.1565, 0.8435, 0.0825]], "relaxed_in": "r²SCAN+rVV10", "starting_structure": "a calculated one from the Alexandria database"}, "ground_state": {"method": "r²SCAN+rVV10", "program": "our DFT code", "energy_above_hull_meV_per_atom": 16, "magnetic_order_without_4f_moments": "none"}, "run_times": {"this_property": ["Our DFT code, r²SCAN+rVV10 single point with band energies, 6 runs (15 atoms, 3×3×3 k-mesh): from 4 s (bands at 26 k-points) to 47 s (bands at 320 k-points) on 16 vCPUs, summing to 2.2 min.", "BoltzTraP2, band interpolation and Boltzmann transport (15 atoms, 6 bands, 319 irreducible k-points): 13 s on 4 vCPUs (AMD EPYC).", "Together these used 36 vCPU-minutes."]}}